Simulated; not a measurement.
{"formula": "SrAg6Sb2", "space_group": "P4/mmm", "property": "orbital make-up of the electronic states", "method": {"name": "r²SCAN, with Löwdin's projections of the states", "program": "our DFT code", "known_error": "In our tests on 61 crystals, our DFT code and VASP agreed within 0.05 eV on a centre and 1 point on a share nine times in ten, but another choice of orbitals often changes a share by 10 to 60% of itself, and typically moves a centre by 0.1 eV, or by 0.3 for an early metal's d and 0.7 for a metal's p."}, "notes": ["Our DFT code projects the states on free atoms' orbitals, made orthogonal by Löwdin's method, and our own script averages over energy, so counts and shares are approximate.", "A shell's centre is the mean energy of the middle 80% of its filled states, over all its element's atoms, and its marks are the means around their 10% and 90% points. Its count includes its share of the bonds, so a formally empty shell has one too.", "Energies are from the Fermi level, and states are counted down to −12 eV, or −17 for Sb 5s and Sb 5p. A shell may have gaps between its marks, so its centre is a mean and needn't be a level. Weight in a distant band can pull a mark far out, and the centre too.", "Densities of states are of both spins, and are converged to about 5%, except beside narrow peaks and in dips. Those at the Fermi level are averaged over about 0.1 eV, so beside a steep edge they take in its tail.", "The rest of the states lies in shells that aren't named, such as most elements' outer s, or in no orbital, as between the atoms. Most metals' empty p shells aren't projected on, so their neighbours' counts and shares take in part of that weight.", "The empty d shell of Sr is projected on for the shares, and not for the counts.", "The d shell of Sr is wide enough to take in part of the neighbours' states, so its weight at the Fermi level can be too high.", "These states are calculated without spin–orbit coupling, which would split Sb 5p."], "structure": {"cell": {"a": 4.54, "c": 9.862}, "sites": [["Sr", "1a", 0, 0, 0], ["Ag", "1b", 0, 0, 0.5], ["Ag", "1d", 0.5, 0.5, 0.5], ["Ag", "4i", 0, 0.5, 0.3253], ["Sb", "2h", 0.5, 0.5, 0.1583]], "relaxed_in": "r²SCAN", "starting_structure": "a calculated one from the Alexandria database"}, "values": {"filled_shells": {"Ag 4d": {"electrons_per_atom": 9.9, "centre_eV": -4.8, "lower_mark_eV": -6.0, "upper_mark_eV": -3.5}, "Sb 5s": {"electrons_per_atom": 1.8, "centre_eV": -9.46, "lower_mark_eV": -10.7, "upper_mark_eV": -3.5}, "Sb 5p": {"electrons_per_atom": 4.2, "centre_eV": -2.82, "lower_mark_eV": -5.7, "upper_mark_eV": -0.7}}, "states_at_the_fermi_level_per_eV_per_atom": 0.3, "mean_states_per_eV_per_atom_in_ranges_from_the_fermi_level": {"−1.5 to 0 eV": 0.35, "−0.3 to 0 eV": 0.3, "0 to 0.3 eV": 0.27, "0 to 1.5 eV": 0.26}, "shares_at_the_fermi_level_percent": {"Sb 5p": 40, "Ag 4d": 11, "Sr 4d": 9, "Sb 5s": 3, "the rest": 38}, "states_at_the_fermi_level_per_eV_per_atom_of_its_element": {"Sr 4d": 0.24, "Ag 4d": 0.048, "Sb 5s": 0.043, "Sb 5p": 0.53}}, "ground_state": {"method": "r²SCAN", "program": "our DFT code", "energy_above_hull_meV_per_atom": 57, "magnetic_order": "none"}, "notes_on_the_results": {"notes": ["Within 1.5 eV of the Fermi level the density of states, per eV and atom and averaged over about 0.1 eV, is highest (0.46) at −1.15 eV. Within 1.5 eV of the Fermi level it is lowest (0.22) at +0.95 eV."]}, "run_times": {"this_property": ["Our DFT code, r²SCAN single point with density of states, 2 runs (9 atoms, 256 k-points, 1,575-point k-mesh for the density of states): 18 s each on 16 vCPUs (AMD EPYC).", "Of these, the runs added for the analysis of the shells (methods run: r²SCAN) used 4.8 vCPU-minutes.", "Of these, the runs added for the analysis of the Fermi level (methods run: r²SCAN) used 4.8 vCPU-minutes.", "A calculation may also rest on runs that weren't added for it."]}}